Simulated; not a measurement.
{"formula": "Fe5Ni", "space_group": "P4/mmm", "property": "plasma frequency and Fermi velocity", "method": {"name": "r²SCAN", "program": "The DFT code and BoltzTraP2 26.3.1", "known_error": "In our tests on 28 metals, its plasma frequencies missed the measured ones by 13% in the median and were mostly too high, most of all in the magnets Fe and FeSn, at 1.7 and 2.6 times the measured."}, "notes": ["BoltzTraP2 interpolated the bands from 266 irreducible k-points. The sums over the Fermi surface are at 300 K, without spin–orbit coupling. The plasma frequency is Drude's, unscreened. All electrons are taken to have one mean free path λ, which isn't calculated. Correlations that make electrons heavier are left out.", "These are the figures of the magnetic order that is given, and can change much with that order.", "The remaining notes are on the crystal's structure and ground state.", "r²SCAN puts the magnetic metals Cr, Fe and Co too low in energy beside many of their compounds, so one that has been made can seem unstable, most of all where that element is among its competing phases.", "r²SCAN can give a metal moments that are too large, or that the real one lacks, and can choose the wrong order."], "caution": "The crystal's structure or ground state is in some doubt; see the notes after the results.", "values": {"plasma_frequency_eV": 6.61, "rms_fermi_velocity_1e5_m_per_s": 5.45, "resistivity_times_mean_free_path_1e-16_ohm_m2": 7.88, "lowest_plasma_frequency_eV": 6.28, "highest_plasma_frequency_eV": 6.77, "resistivity_times_mean_free_path_along_best_axis_1e-16_ohm_m2": 6.79, "resistivity_times_mean_free_path_along_worst_axis_1e-16_ohm_m2": 11.6, "spin_polarisation_of_current_percent": 57}, "structure": {"cell": {"a": 2.475, "c": 11.51}, "sites": [["Fe", "1a", 0, 0, 0], ["Fe", "2g", 0, 0, 0.345], ["Fe", "2h", 0.5, 0.5, 0.1733], ["Ni", "1d", 0.5, 0.5, 0.5]], "relaxed_in": "r²SCAN", "starting_structure": "a calculated one from the Alexandria database"}, "ground_state": {"method": "r²SCAN", "program": "dft", "energy_above_hull_meV_per_atom": 63, "magnetic_order": "ferromagnetic"}, "notes_on_the_results": {"notes": ["The plasma frequency is 6.77 eV in the ab plane and 6.28 along c, with a root mean square of 6.61.", "The resistivity times λ is 6.79 × 10⁻¹⁶ Ω m² in the ab plane and 11.6 along c, with a harmonic mean of 7.88.", "The mean plasma frequency is 5.87 eV for the majority spin and 3.05 eV for the minority spin, which add in squares. In these sums the two spins have 0.14 and 0.53 states per eV and atom, with root-mean-square velocities of 10.7 and 2.82 × 10⁵ m/s. With one relaxation time, the current's spin polarisation is 57%, in favour of the majority spin.", "The remaining notes are on the crystal's structure and ground state.", "Another structure of this formula, one from Alexandria in space group Cmmm, lies 55 meV per atom below the crystal."]}, "run_times": {"this_property": ["r²SCAN single point with band energies (6 atoms, 1,176 k-points, bands at 112 k-points, spin-polarised): 27 s on 4 vCPUs (AMD EPYC).", "r²SCAN single point with band energies, 2 runs (6 atoms, 1,176 k-points, spin-polarised): 9 s (bands at 320 k-points) and 13 s (bands at 266 k-points) on 16 vCPUs (AMD EPYC).", "BoltzTraP2, band interpolation and Boltzmann transport, 2 runs (6 atoms, 14 bands): 38 s (266 irreducible k-points) and 39 s (112 irreducible k-points) on 4 vCPUs (AMD EPYC).", "Together these used 13 vCPU-minutes."]}}